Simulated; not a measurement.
{"series": "Ions by the loss of C2H4 from Rh(C2H4)2X, in the gas", "what_changes": "the ligand X", "about": "These values are gathered from the members' own records, and the series may have further members that aren't given here. A pair of members is compared in the methods that have both. The methods disagree on it if two put it in opposite orders, each by more than any stated margin, and it's otherwise too close to tell if one is within that margin. Signs are counted likewise. A percentage is null where the mean size is within the margin. Agreement between methods doesn't show that they're right.", "quantities": [{"quantity": "the threshold at 0 K of dissociative ionisation, in eV", "methods_and_checks": ["A threshold is the least energy that an electron has to bring for the parts at rest, with no barrier or resonance calculated, and a negative one means that the step gives out energy. Single points in PySCF, in a triple-zeta basis with diffuse functions (quadruple zeta for CCSD(T)), on ωB97X-D3(BJ) structures, with a shared spin–orbit shift and, unless the value is vertical, zero-point energy. A member may never have been made. Each ion has the lowest form that any start reached. Other isomers weren't searched for, and may lie lower. The check that follows covers only the members that are marked as within it. On 16 measured thresholds of dissociative ionisation (of halomethanes, three hydrides and three carbonyls), ωB97M-V is off by a mean of 0.25 eV (2.1%), which passes the limit of 3% that was set beforehand, as do its trends."], "members": [{"member": "e⁻ + RhCp(C2H4)2 → RhCp(C2H4)⁺ + C2H4 + 2 e⁻ (X = Cp)", "ωB97M-V": 8.17, "PBE0-D3(BJ)": 8.3, "r²SCAN-D4": 8.4, "B2GP-PLYP-D3(BJ)": 8.57}, {"member": "e⁻ + Rh(MeCp)(C2H4)2 → Rh(MeCp)(C2H4)⁺ + C2H4 + 2 e⁻ (X = MeCp, methylcyclopentadienyl)", "ωB97M-V": 8.02, "PBE0-D3(BJ)": 8.13, "r²SCAN-D4": 8.22, "B2GP-PLYP-D3(BJ)": 8.41}, {"member": "e⁻ + Rh(EtCp)(C2H4)2 → Rh(EtCp)(C2H4)⁺ + C2H4 + 2 e⁻ (X = EtCp, ethylcyclopentadienyl)", "ωB97M-V": 8.0, "PBE0-D3(BJ)": 8.11, "r²SCAN-D4": 8.19, "B2GP-PLYP-D3(BJ)": 8.36}, {"member": "e⁻ + Rh(acac)(C2H4)2 → Rh(acac)(C2H4)⁺ + C2H4 + 2 e⁻ (X = acac, acetylacetonato)", "ωB97M-V": 8.64, "PBE0-D3(BJ)": 8.71, "r²SCAN-D4": 8.83, "B2GP-PLYP-D3(BJ)": 9.13}, {"member": "e⁻ + Rh(hfac)(C2H4)2 → Rh(hfac)(C2H4)⁺ + C2H4 + 2 e⁻ (X = hfac, hexafluoroacetylacetonato)", "ωB97M-V": 9.57, "PBE0-D3(BJ)": 9.65, "r²SCAN-D4": 9.77, "B2GP-PLYP-D3(BJ)": 10.08}, {"member": "e⁻ + Rh(Me-amd)(C2H4)2 → Rh(Me-amd)(C2H4)⁺ + C2H4 + 2 e⁻ (X = Me-amd, N,N'-dimethylacetamidinato)", "ωB97M-V": 7.95, "PBE0-D3(BJ)": 7.98, "r²SCAN-D4": 8.06, "B2GP-PLYP-D3(BJ)": 8.31}], "agreement": {"margin": 0.05, "all methods": {"on_each_member's_sign": {"agree": 6, "disagree": 0}, "on_each_pair's_order": {"agree": 13, "disagree": 0, "too_close_to_tell": 2}}, "PBE0-D3(BJ) against ωB97M-V": {"on_each_member's_sign": {"agree": 6, "disagree": 0}, "on_each_pair's_order": {"agree": 13, "disagree": 0, "too_close_to_tell": 2}, "mean_difference": 0.0883, "mean_absolute_difference_as_percent_of_the_mean_size": 1.1, "mean_absolute_difference_in_changes_between_members_as_percent_of_their_mean_size": 6.4}, "r²SCAN-D4 against ωB97M-V": {"on_each_member's_sign": {"agree": 6, "disagree": 0}, "on_each_pair's_order": {"agree": 13, "disagree": 0, "too_close_to_tell": 2}, "mean_difference": 0.187, "mean_absolute_difference_as_percent_of_the_mean_size": 2.2, "mean_absolute_difference_in_changes_between_members_as_percent_of_their_mean_size": 6.3}, "B2GP-PLYP-D3(BJ) against ωB97M-V": {"on_each_member's_sign": {"agree": 6, "disagree": 0}, "on_each_pair's_order": {"agree": 13, "disagree": 0, "too_close_to_tell": 2}, "mean_difference": 0.418, "mean_absolute_difference_as_percent_of_the_mean_size": 5.0, "mean_absolute_difference_in_changes_between_members_as_percent_of_their_mean_size": 11.3}}}, {"quantity": "the threshold at 0 K of dissociative attachment, with the electron on what remains, in eV", "methods_and_checks": ["A threshold is the least energy that an electron has to bring for the parts at rest, with no barrier or resonance calculated, and a negative one means that the step gives out energy. Single points in PySCF, in a triple-zeta basis with diffuse functions (quadruple zeta for CCSD(T)), on ωB97X-D3(BJ) structures, with a shared spin–orbit shift and, unless the value is vertical, zero-point energy. A member may never have been made. Each ion has the lowest form that any start reached. Other isomers weren't searched for, and may lie lower. Thresholds of attachment aren't checked against measurements."], "members": [{"member": "e⁻ + RhCp(C2H4)2 → RhCp(C2H4)⁻ + C2H4 (X = Cp)", "ωB97M-V": 0.53, "PBE0-D3(BJ)": 0.73, "r²SCAN-D4": 0.77, "B2GP-PLYP-D3(BJ)": 0.92}, {"member": "e⁻ + Rh(MeCp)(C2H4)2 → Rh(MeCp)(C2H4)⁻ + C2H4 (X = MeCp, methylcyclopentadienyl)", "ωB97M-V": 0.6, "PBE0-D3(BJ)": 0.78, "r²SCAN-D4": 0.82, "B2GP-PLYP-D3(BJ)": 0.99}, {"member": "e⁻ + Rh(EtCp)(C2H4)2 → Rh(EtCp)(C2H4)⁻ + C2H4 (X = EtCp, ethylcyclopentadienyl)", "ωB97M-V": 0.56, "PBE0-D3(BJ)": 0.75, "r²SCAN-D4": 0.79, "B2GP-PLYP-D3(BJ)": 0.96}, {"member": "e⁻ + Rh(acac)(C2H4)2 → Rh(acac)(C2H4)⁻ + C2H4 (X = acac, acetylacetonato)", "ωB97M-V": 0.58, "PBE0-D3(BJ)": 0.75, "r²SCAN-D4": 0.92, "B2GP-PLYP-D3(BJ)": 1.01}, {"member": "e⁻ + Rh(hfac)(C2H4)2 → Rh(hfac)(C2H4)⁻ + C2H4 (X = hfac, hexafluoroacetylacetonato)", "ωB97M-V": -0.15, "PBE0-D3(BJ)": -0.07, "r²SCAN-D4": -0.03, "B2GP-PLYP-D3(BJ)": 0.02}, {"member": "e⁻ + Rh(Me-amd)(C2H4)2 → Rh(Me-amd)(C2H4)⁻ + C2H4 (X = Me-amd, N,N'-dimethylacetamidinato)", "ωB97M-V": 0.71, "PBE0-D3(BJ)": 0.91, "r²SCAN-D4": 1.05, "B2GP-PLYP-D3(BJ)": 1.08}], "agreement": {"margin": 0.05, "all methods": {"on_each_member's_sign": {"agree": 5, "disagree": 0, "too_close_to_tell": 1}, "on_each_pair's_order": {"agree": 9, "disagree": 0, "too_close_to_tell": 6}}, "PBE0-D3(BJ) against ωB97M-V": {"on_each_member's_sign": {"agree": 6, "disagree": 0}, "on_each_pair's_order": {"agree": 9, "disagree": 0, "too_close_to_tell": 6}, "mean_difference": 0.17, "mean_absolute_difference_as_percent_of_the_mean_size": 32.6, "mean_absolute_difference_in_changes_between_members_as_percent_of_their_mean_size": 15.5}, "r²SCAN-D4 against ωB97M-V": {"on_each_member's_sign": {"agree": 5, "disagree": 0, "too_close_to_tell": 1}, "on_each_pair's_order": {"agree": 9, "disagree": 0, "too_close_to_tell": 6}, "mean_difference": 0.248, "mean_absolute_difference_as_percent_of_the_mean_size": 47.6, "mean_absolute_difference_in_changes_between_members_as_percent_of_their_mean_size": 32.5}, "B2GP-PLYP-D3(BJ) against ωB97M-V": {"on_each_member's_sign": {"agree": 5, "disagree": 0, "too_close_to_tell": 1}, "on_each_pair's_order": {"agree": 10, "disagree": 0, "too_close_to_tell": 5}, "mean_difference": 0.358, "mean_absolute_difference_as_percent_of_the_mean_size": 68.7, "mean_absolute_difference_in_changes_between_members_as_percent_of_their_mean_size": 30.7}}}]}